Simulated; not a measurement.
{"formula": "Pb3ZrTi2O9", "space_group": "Pmm2", "property": "electronic permittivity and Born charges", "method": {"name": "HSE06 perturbation theory, with the ions held, on the structure from r²SCAN", "program": "dft", "known_error": "In our tests of HSE06 on 19 crystals without moments, the electronic permittivity was typically 2% from the measured one, and at worst 35% too low."}, "notes": ["Those differ slightly, which adds to the error of any difference between the runs, and can by itself fail a check.", "The indices and the reflectance, at normal incidence, hold well below the gap and above the vibrations, and the polarisability is by Clausius and Mossotti's relation. A single permittivity is a mean over directions, and the single index and the reflectance follow from the mean electronic permittivity. The principal indices are listed lowest first, and the birefringence is their spread.", "Tensors have x along a and y in the plane of a and b, and a Born tensor is that of the atom at its site's listed position, with a row for each direction of the field. An element's sites are numbered in the structure's order.", "The structure's stability wasn't tested in HSE06.", "The values leave out spin–orbit coupling.", "The remaining notes are on the crystal's structure and ground state.", "The gap in r²SCAN is typically 20 to 30% too narrow, by our tests."], "values": {"electronic_permittivity": 5.44, "refractive_index": 2.33, "principal_refractive_indices": [2.305, 2.34, 2.351], "birefringence": 0.047, "reflectance_below_the_gap": 0.16, "electronic_polarisability_Å3_per_formula_unit": 29.1, "electronic_permittivity_tensor": [[5.47, 0, 0], [0, 5.53, 0], [0, 0, 5.31]], "born_charges_e": [{"site": "Pb1", "mean": 3.47, "tensor": [[3.61, 0, 0], [0, 3.54, 0], [0, 0, 3.27]]}, {"site": "Pb2", "mean": 3.53, "tensor": [[3.72, 0, 0], [0, 3.79, 0.08], [0, -0.15, 3.06]]}, {"site": "Zr", "mean": 5.61, "tensor": [[5.56, 0, 0], [0, 5.64, 0], [0, 0, 5.64]]}, {"site": "Ti", "mean": 5.25, "tensor": [[5.31, 0, 0], [0, 5.4, -0.01], [0, 0.08, 5.04]]}, {"site": "O1", "mean": -3.09, "tensor": [[-4.43, 0, 0], [0, -2.74, 0], [0, 0, -2.1]]}, {"site": "O2", "mean": -3.07, "tensor": [[-2.61, 0, 0], [0, -4.57, 0], [0, 0, -2.03]]}, {"site": "O3", "mean": -2.94, "tensor": [[-2.21, 0, 0], [0, -2.47, 0], [0, 0, -4.15]]}, {"site": "O4", "mean": -3.03, "tensor": [[-4.36, 0, 0], [0, -2.59, -0.03], [0, 0.01, -2.13]]}, {"site": "O5", "mean": -2.68, "tensor": [[-2.01, 0, 0], [0, -1.85, 0.01], [0, 0.02, -4.18]]}, {"site": "O6", "mean": -3.06, "tensor": [[-2.62, 0, 0], [0, -4.45, -0.2], [0, -0.21, -2.11]]}]}, "structure": {"cell": {"a": 3.965, "b": 11.792, "c": 4.367}, "sites": [["Pb", "1a", 0, 0, 0], ["Pb", "2g", 0, 0.3251, 0.0011], ["Zr", "1d", 0.5, 0.5, 0.5586], ["Ti", "2h", 0.5, 0.1622, 0.5511], ["O", "1b", 0, 0.5, 0.6613], ["O", "1c", 0.5, 0, 0.6529], ["O", "1d", 0.5, 0.5, 0.1114], ["O", "2g", 0, 0.1625, 0.6438], ["O", "2h", 0.5, 0.163, 0.1517], ["O", "2h", 0.5, 0.3231, 0.6486]], "relaxed_in": "r²SCAN", "starting_structure": "a calculated one from the Materials Project"}, "ground_state": {"method": "r²SCAN", "program": "dft", "energy_above_hull_meV_per_atom": 23, "magnetic_order": "none"}, "run_times": {"this_property": ["HSE06 single point (15 atoms, 24 k-points): 16 s on 16 vCPUs (AMD EPYC).", "HSE06 DFPT permittivity and Born charges with their ground state (15 atoms, 24 k-points): 9.1 min on 16 vCPUs (AMD EPYC).", "HSE06 DFPT permittivity and Born charges with their ground state (15 atoms, 96 k-points): 11 min on 32 vCPUs (AMD EPYC).", "r²SCAN DFPT permittivity and Born charges with their ground state (15 atoms, 24 k-points): 1.9 min on 4 vCPUs (AMD EPYC).", "r²SCAN DFPT permittivity and Born charges with their ground state (15 atoms, 72 k-points, further k-points of its own for the field's response): 16 s on 16 vCPUs (AMD EPYC).", "Together these used 8.6 vCPU-hours."]}}